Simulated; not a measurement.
{"formula": "VMo3Cr4", "space_group": "Pmmm", "property": "magnetic ground state among collinear orders", "method": {"name": "r²SCAN", "program": "dft", "known_error": "On metals of V to Ni other than oxides and halides in our tests, it told rightly whether a magnet has a net moment or is an antiferromagnet in 82 of 96, made strong magnets' net moments 14% too large on average, and gave moments to 13 of 22 that have no magnetic order. Its competing phases and elements may have used any of our builds. Put on one zero, their energies agreed within 0.13 meV per atom in nine of ten, but about one magnetic run in fifty ended in another state."}, "notes": ["The moments are spins alone, and a site's is that within a sphere whose radius is about 0.4 of its atom's shortest bond.", "A label such as Mo1 counts that element's sites, in the structure's order.", "Moments that are too large can reverse the polarisation's sign, as they do in iron.", "r²SCAN puts the magnetic metals Cr, Fe and Co too low in energy beside many of their compounds, so one that has been made can seem unstable, most of all where that element is among its competing phases.", "In our tests r²SCAN made most magnetic metals' net moments too large, a few by over half. A weak moment can be several times too large, and even a large one may not be real."], "caution": "Some of these results are doubtful; see the notes after them.", "structure": {"cell": {"a": 2.997, "b": 4.24, "c": 8.464}, "sites": [["V", "1a", 0, 0, 0], ["Mo", "1c", 0, 0, 0.5], ["Mo", "2r", 0, 0.5, 0.2467], ["Cr", "1f", 0.5, 0.5, 0], ["Cr", "1h", 0.5, 0.5, 0.5], ["Cr", "2s", 0.5, 0, 0.2478]], "relaxed_in": "r²SCAN", "starting_structure": "a calculated one from the Alexandria database"}, "values": {"magnetic_order": "ferrimagnetic", "kind_of_order_is_decided_in_this_method": true, "net_moment_μB_per_formula_unit": 0.98, "magnetisation_T": 0.11, "site_moments_μB": {"V": -1.16, "Mo1": -0.57, "Mo2": -0.57, "Cr1": 1.25, "Cr2": 0.88, "Cr3": 1.08}, "spin_polarisation_at_fermi_level_percent": -26, "list_of_orders": [{"order": "the ground state's order (spins opposed in all of the Cr1–Mo2 pairs at 2.57 Å)", "energy_meV_per_magnetic_atom": 0}, {"order": "no moments", "energy_meV_per_magnetic_atom": 40}]}, "ground_state": {"method": "r²SCAN", "program": "dft", "energy_above_hull_meV_per_atom": 160}, "notes_on_the_results": {"notes": ["By their coarse meshes of k-points, the list's energies can be several meV off.", "The polarisation is averaged over about 0.1 eV, and is negative since it favours the minority spin.", "Spins are opposed in all of the Cr3–V pairs at 2.58 Å and in all of the Cr1–V pairs at 2.60 Å.", "This is the lowest state found from 67 collinear starts. The list's distances and energies, per V or Cr atom, are from rougher runs with fewer k-points, on the structure relaxed from parallel spins. Some spins of a parallel start turned over by themselves, so there is no relaxed parallel state to compare with."]}}